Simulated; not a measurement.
{"formula": "PbCN2", "space_group": "Pnma", "property": "refractive index and optical absorption", "method": {"name": "r²SCAN+rVV10 by independent particles, moved to HSE06's gap, without excitons, local fields, phonons or spin–orbit coupling", "program": "dft", "known_error": "In our tests on 54 crystals with direct gaps over 1.2 eV, it missed the refractive index measured below the gap by 3% on average, while Abbe numbers were about a quarter too high, and absorption near the edge was often only half the measured."}, "notes": ["Local fields would lower the index and the absorption most for light polarised perpendicular to its layers. In our tests on four layered semiconductors, that index less the one within the layers was 0.2 to 0.6 too high, so a large birefringence may be half the real one, and a small one many times too small or of the wrong sign. If p, d or f levels of Pb form a band edge, spin–orbit coupling mixes them, which can brighten a weak or forbidden transition, though not one that parity forbids, and can shrink the spread between polarisations.", "The onsets share the error of HSE06's gap. In our tests on 150 semiconductors to which it gave 1 to 4 eV, HSE06 missed the measured gap by 0.3 eV on average, and was up to about 1 eV too narrow in ionic ones.", "Coordinates of k are in the reciprocal axes of the conventional cell.", "The remaining notes are on the crystal's structure and ground state.", "With spin–orbit coupling a gap in r²SCAN+rVV10 is usually too narrow, so it needn't be nearer the real one than the gap without."], "caution": "Some of these results are doubtful; see the notes after them.", "structure": {"cell": {"a": 5.535, "b": 3.83, "c": 11.714}, "sites": [["Pb", "4c", 0.1097, 0.25, 0.1378], ["C", "4c", 0.3814, 0.25, 0.9005], ["N", "4c", 0.0812, 0.25, 0.6425], ["N", "4c", 0.1723, 0.25, 0.9392]], "relaxed_in": "r²SCAN+rVV10", "starting_structure": "a calculated one from the Materials Project"}, "values": {"refractive_index_at_long_wavelengths": 2.38, "electronic_permittivity": 5.68, "refractive_index_at_589_nm": 2.53, "refractive_index_at_589_nm_by_polarisation": {"along a": 2.97, "along b": 2.19, "along c": 2.34}, "birefringence_at_long_wavelengths": 0.648, "birefringence_at_589_nm": 0.777, "abbe_number": null, "onset_of_direct_absorption_at_1_per_μm_eV": 2.97, "onset_above_band_gap_eV": 0.45, "onset_of_direct_absorption_at_10_per_μm_eV": 3.63, "direct_absorption_at_589_nm_per_μm": 0, "efficiency_of_an_ideal_solar_cell_0.5_μm_thick_by_direct_absorption_percent": 4.0}, "ground_state": {"method": "r²SCAN+rVV10", "program": "dft", "energy_above_hull_meV_per_atom": 53, "magnetic_order": "none"}, "notes_on_the_results": {"notes": ["Every transition is moved up by 0.60 eV, which makes the least direct gap 2.87 eV, as in HSE06. The band gap in HSE06 is 2.52 eV, and without phonons nothing is absorbed between the two.", "The transition across r²SCAN+rVV10's least direct gap, at the zone-boundary point k = (0.5, 0, 0.5), is forbidden or nearly so: its Kane energy 2|p|²/m is under 0.01 eV. The first transition at that point whose mean Kane energy is 1 eV or more lies 1.25 eV higher.", "Some polarisation reaches 1 per μm at 2.87 eV, and at 3.55 eV all of them do, a spread of 0.68 eV. By axis, it is first reached at 3.02 eV along a, 3.55 eV along b and 2.87 eV along c. In between, the strongest absorption falls back to 1.9 per μm, at 3.14 eV.", "Up to 10 eV, the mean ε₂, smoothed, has a peak of 10 at 5.3 eV.", "The mean index rises by 0.1245 from 656 to 486 nm, for an Abbe number of 12.3, which doesn't count, since with phonons the crystal would absorb some of that light across its indirect gap.", "Sunlight (AM1.5G) offers 6.0 mA/cm² above the band gap of 2.52 eV, of which a film 500 nm thick on a mirror, with no reflection at its front, absorbs 2.0 by direct transitions. With only the radiative loss of a perfect absorber with that gap, a film's efficiency would be 4.0%. With so indirect a gap a real film also absorbs with a phonon's help, as silicon does, and could be far more efficient.", "Spin–orbit coupling, which is left out, narrows the least direct gap by 0.16 eV, and may move the onsets by as much.", "The remaining notes are on the crystal's structure and ground state.", "Spin–orbit coupling narrows the gap in r²SCAN+rVV10 little, if at all. In our tests on such compounds of Pb, Bi or Po, that gap was typically 20 to 30% narrower than HSE06's, which may itself be too wide."]}, "run_times": {"this_property": ["HSE06 single point with band energies (16 atoms, 32 k-points, bands at 5 k-points): 18 s on 16 vCPUs (AMD EPYC).", "r²SCAN+rVV10 single point with independent-particle optics, 2 runs (16 atoms, 72 k-points): 23 s (1 k-point for the optics, 24 empty bands) and 2.8 min (52 empty bands) on 4 vCPUs (AMD EPYC).", "Together these used 18 vCPU-minutes."]}}